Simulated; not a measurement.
{"formula": "CaCu6Au6", "space_group": "Immm", "property": "electric field gradients and quadrupole couplings", "method": {"name": "r²SCAN", "program": "dft", "known_error": "These runs use's own PAW data, which differ from the ground state's."}, "notes": ["The gradients are for atoms at rest. Vzz is the tensor's principal value of largest size. A coupling is the size of eQVzz/h, for the isotope's tabulated quadrupole moment Q (Stone, IAEA, INDC(NDS)-0833, 2021). A site's number counts its element's sites in the structure's order.", "Spin–orbit coupling is left out, which can move the gradients at and beside Au. In our tests it moved some heavy elements' by next to nothing, and Bi's in Bi₂Se₃ by over half.", "At Ca, Cu1 and Cu2, a coarser mesh of k-points may change the gradient by up to a quarter, or by 0.04 × 10²¹ V/m² where it is small."], "caution": "Some of these results are doubtful; see the notes after them.", "values": {"sites": {"Ca": {"Vzz_1e21_V_per_m2": 0.53, "asymmetry": 0.26, "isotope": "43Ca", "quadrupole_coupling_size_MHz": 0.523, "highest_NQR_line_MHz": 0.111}, "Cu1": {"Vzz_1e21_V_per_m2": -1.74, "asymmetry": 0.22, "isotope": "63Cu", "quadrupole_coupling_size_MHz": 9.23, "highest_NQR_line_MHz": 4.65}, "Cu2": {"Vzz_1e21_V_per_m2": 2.31, "asymmetry": 0.81, "isotope": "63Cu", "quadrupole_coupling_size_MHz": 12.3, "highest_NQR_line_MHz": 6.78}, "Au1": {"Vzz_1e21_V_per_m2": -12.9, "asymmetry": 0.65, "Vzz_axis": "along c", "isotope": "197Au", "quadrupole_coupling_size_MHz": 170, "highest_NQR_line_MHz": 91.0}, "Au2": {"Vzz_1e21_V_per_m2": -19.2, "asymmetry": 0.03, "Vzz_axis": "along c", "isotope": "197Au", "quadrupole_coupling_size_MHz": 254, "highest_NQR_line_MHz": 127}, "Au3": {"Vzz_1e21_V_per_m2": 15.1, "asymmetry": 0.2, "Vzz_axis": "along c (towards a neighbouring Au)", "isotope": "197Au", "quadrupole_coupling_size_MHz": 200, "highest_NQR_line_MHz": 101}}}, "structure": {"cell": {"a": 5.145, "b": 8.851, "c": 8.896}, "sites": [["Ca", "2a", 0, 0, 0], ["Cu", "4j", 0.5, 0, 0.2379], ["Cu", "8k", 0.25, 0.25, 0.25], ["Au", "4g", 0, 0.3417, 0], ["Au", "4h", 0, 0.3143, 0.5], ["Au", "4i", 0, 0, 0.3366]], "relaxed_in": "r²SCAN", "starting_structure": "a calculated one from the Alexandria database"}, "ground_state": {"method": "r²SCAN", "program": "dft", "energy_above_hull_meV_per_atom": 3, "magnetic_order": "none"}, "notes_on_the_results": {"notes": ["By Löwdin's projections in the DFT code, Au1's d orbitals hold 9.77 electrons, and dxy + dx²−y² − (dxz + dyz)/2 − dz² is +0.02, with z along the axis of Vzz; Au2's d orbitals hold 9.74 electrons, and dxy + dx²−y² − (dxz + dyz)/2 − dz² is +0.03, with z along the axis of Vzz; Au3's d orbitals hold 9.77 electrons, and dxy + dx²−y² − (dxz + dyz)/2 − dz² is 0.00, with z along the axis of Vzz. These counts move charge from anions to cations, so they compare only between sites with like neighbours, and to about 0.03 electron. A positive imbalance makes Vzz more positive, but uneven p orbitals, which aren't counted, often outweigh it.", "The gradient at Au1, Au2 and Au3 is less sure than the known error says. Those of linear gold(I) were 11 to 38% too small, and those of square-planar gold(III) up to 1.9 mm/s off, most of all where the measured one is near zero.", "Where the asymmetry is near 1, Vzz's sign and axis say little."]}, "run_times": {"this_property": ["r²SCAN single point with electric field gradients (13 atoms, 1,215 k-points): 1.7 min on 4 vCPUs (Intel Xeon).", "r²SCAN single point with electric field gradients on a coarser k-mesh as a check (13 atoms, 500 k-points): 94 s on 4 vCPUs (Intel Xeon).", "r²SCAN single point (13 atoms, 500 k-points): 21 s on 16 vCPUs (AMD EPYC).", "Together these used 19 vCPU-minutes."]}}